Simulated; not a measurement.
{"formula": "Ti2MoSb", "space_group": "P4/mmm", "property": "magnetic moments under pressure", "method": {"name": "r²SCAN, from cells of slightly less and more volume with the shape and atoms relaxed, at 0 K", "program": "dft", "known_error": "In our tests of r²SCAN on three strongly magnetic metals, the net moment's fall with pressure was within 12% of the measured one in two of them, but three times too small in YFe₂, and in 29 crystals whose d ln m/d ln V was 1 or more, another meta-GGA found no magnetic order in half, and typically differed by a factor of two in the rest."}, "notes": ["The values leave out spin–orbit coupling."], "caution": "The crystal's structure or ground state is in some doubt; see the notes after the results.", "structure": {"cell": {"a": 3.441, "c": 5.83}, "sites": [["Ti", "2g", 0, 0, 0.2372], ["Mo", "1c", 0.5, 0.5, 0], ["Sb", "1d", 0.5, 0.5, 0.5]], "relaxed_in": "r²SCAN", "starting_structure": "a calculated one from the Alexandria database"}, "values": {"log_moment_slope_with_log_volume": 4.72, "hydrostatic_bulk_modulus_GPa": 152}, "ground_state": {"method": "r²SCAN", "program": "dft", "energy_above_hull_meV_per_atom": 62, "magnetic_order": "ferromagnetic", "kind_of_order_is_decided_in_this_method": false}, "notes_on_the_results": {"notes": ["With 2% less and more volume (steps of 0.02 in ln V), and the shape and atoms relaxed, in the same magnetic order, the pressure changes by +3.17 and −2.91 GPa, which is a bulk modulus of 152 GPa. Each 1% of volume changes a by 0.36% and c by 0.29%.", "The integral of the spin density's size, which is 0.10 μB per atom, changes by −8.13% when squeezed and by +10.74% when stretched, so d ln m/d ln V is 4.72. The net moment changes by −0.016 and +0.021 μB per formula unit.", "The remaining notes are on the crystal's structure and ground state.", "The magnetic order is undecided, since the lowest states are too close to rank with confidence. DFT often gives a metal weak moments that the real one lacks, so this one's may not be real."]}, "run_times": {"this_property": ["r²SCAN relaxation in a fixed cell, 5 runs (4 atoms, 3,072 k-points, spin-polarised): from 15 s (1 step) to 27 s (3 steps) on 16 vCPUs (Intel Xeon), summing to 1.8 min."]}}